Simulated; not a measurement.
{"formula": "AgCuF3", "space_group": "C2/c", "property": "band gap", "method": {"name": "HSE06, without phonons or spin–orbit coupling", "program": "dft", "known_error": "In our tests on 44 magnetic insulators of 3d metals, HSE06 missed the measured gap, mostly an edge of absorption, by 0.7 eV on average, and was usually too wide."}, "notes": ["Whether the gap is direct is judged in the zone of the magnetic cell, which is twice as large as the crystal's primitive cell and folds its bands.", "Excitations within a partly filled d shell can absorb light far below this gap.", "The remaining notes are on the crystal's structure and ground state.", "r²SCAN can choose the wrong magnetic order, or give one to a crystal that really has none."], "caution": "The crystal's structure or ground state is in some doubt; see the notes after the results.", "values": {"band_gap_eV": 3.86, "gap_type": "direct", "least_direct_gap_eV": 3.86, "sizes_of_the_largest_moments_within_atomic_spheres_μB": {"Cu": 0.82}}, "structure": {"cell": {"a": 9.457, "b": 5.813, "c": 5.581, "beta": 125.6}, "sites": [["Ag", "4e", 0, 0.2423, 0.25], ["Cu", "4c", 0.25, 0.25, 0], ["F", "4e", 0, 0.8016, 0.25], ["F", "8f", 0.2303, 0.4208, 0.694]], "relaxed_in": "r²SCAN", "starting_structure": "a calculated one from the Materials Project"}, "ground_state": {"method": "r²SCAN", "program": "dft", "energy_above_hull_meV_per_atom": 0, "band_gap_eV": 1.34, "magnetic_order": "antiferromagnetic", "kind_of_order_is_decided_in_this_method": false}, "notes_on_the_results": {"notes": ["The remaining notes are on the crystal's structure and ground state.", "The crystal's relaxation began in space group R-3c with 10 atoms in the primitive cell, and didn't keep that symmetry.", "The magnetic order is undecided, since the states that were compared may fill their orbitals differently.", "Against the structure on which the magnetic orders were first compared, the lowest one's relaxation strains the crystal by up to 4.0% and shifts atoms by up to 0.28 Å."]}, "run_times": {"this_property": ["HSE06 single point with band energies (20 atoms, 36 k-points, bands at 11 k-points, spin-polarised): 1.8 min on 16 vCPUs (AMD EPYC)."]}}